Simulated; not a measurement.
{"formula": "WRhPdPt", "space_group": "P4mm", "property": "relaxed structure and formation energy", "method": {"name": "r²SCAN", "program": "our DFT code", "known_error": "On alloys and other crystals with few anions or none in our tests, it missed measured formation enthalpies by 0.05 eV per atom and volumes by 1.5% on average. Its competing phases and elements may have used any of our builds. Put on one zero, their energies agreed within 0.13 meV per atom in nine of ten, but about one magnetic run in fifty ended in another state."}, "notes": ["A learned potential took the relaxation's first steps, and DFT finished it. No distortion of lower symmetry was looked for, except any that an order of spins or orbitals brings, so the crystal may be unstable against one.", "The values with spin–orbit coupling rest on a further run, with no atom moved. All the others leave it out. In our tests on six compounds, our DFT code and VASP differed by 0.01 eV per atom on average in the coupling's effect on the formation energy.", "The hull is built from a list of measured and predicted phases of these elements, in the same method. Most of those were relaxed by a learned potential and then loosely by DFT, which in a few left the potential's cell as it was.", "In our tests the cohesive energies of 22 transition metals missed by 0.4 eV per atom on average, and a compound carries its elements' errors in proportion.", "The states at the Fermi level are averaged over about 0.1 eV.", "The formation energy is relative to bcc W, fcc Rh, fcc Pd (ferromagnetic in r²SCAN, unlike the real metal; the moments lower that metal by about 10 meV per Pd atom) and fcc Pt.", "Our list of phases has no other structure of this formula, so none was compared."], "structure": {"cell": {"a": 2.763, "c": 7.815}, "sites": [["W", "1a", 0, 0, 0], ["Rh", "1b", 0.5, 0.5, 0.2299], ["Pd", "1a", 0, 0, 0.4886], ["Pt", "1b", 0.5, 0.5, 0.7533]], "relaxed_in": "r²SCAN", "before_relaxation": {"source": "a calculated one from the Alexandria database", "space_group": "P4mm", "cell": {"a": 2.791, "c": 7.863}, "sites": [["W", "1a", 0, 0, 0], ["Rh", "1b", 0.5, 0.5, 0.2298], ["Pd", "1a", 0, 0, 0.4898], ["Pt", "1b", 0.5, 0.5, 0.754]]}}, "values": {"formation_energy_eV_per_atom": -0.192, "energy_above_hull_meV_per_atom": 63, "cohesive_energy_eV_per_atom": 5.99, "band_gap_eV": 0.0, "states_at_fermi_level_per_eV_per_atom": 0.72, "unenhanced_sommerfeld_coefficient_mJ_per_K2_per_mol_of_atoms": 1.7, "density_g_per_cm3": 16.37, "volume_Å3_per_atom": 14.91, "magnetic_order": "none", "formation_energy_with_spin_orbit_eV_per_atom": -0.179, "band_gap_with_spin_orbit_eV": 0.0, "states_at_fermi_level_with_spin_orbit_per_eV_per_atom": 0.72, "dimensions_of_bonding": 3, "is_polar": true, "nearest_neighbours_Å": {"W–Rh": 2.65, "W–Pt": 2.74, "Pd–Pd": 2.76}, "neighbours": {"W": "4 Rh at 2.65 Å, 4 Pt at 2.74 Å and 4 W at 2.76 Å [cuboctahedron]", "Rh": "4 W at 2.65 Å, 4 Rh at 2.76 Å and 4 Pd at 2.81 Å [cuboctahedron]", "Pd": "4 Pd at 2.76 Å, 4 Rh at 2.81 Å and 4 Pt at 2.85 Å [cuboctahedron]", "Pt": "4 W at 2.74 Å, 4 Pt at 2.76 Å and 4 Pd at 2.85 Å [cuboctahedron]"}, "shortest_distances_of_other_pairs_Å": {"Rh–Pt": 3.72, "W–Pd": 3.82}, "lowest_mixture_of_other_formulas": [{"formula": "WPt2", "space_group": "Immm", "share_of_atoms": 0.375, "formation_energy_eV_per_atom": -0.348, "structure_is_from": "the Materials Project"}, {"formula": "WPd8", "space_group": "I4/mmm", "share_of_atoms": 0.281, "formation_energy_eV_per_atom": -0.107, "structure_is_from": "Alexandria"}, {"formula": "WRh3", "space_group": "P6_3/mmc", "share_of_atoms": 0.25, "formation_energy_eV_per_atom": -0.28, "structure_is_from": "the Materials Project"}, {"formula": "WRh2", "space_group": "Pnma", "share_of_atoms": 0.094, "formation_energy_eV_per_atom": -0.264, "structure_is_from": "Alexandria"}], "energy_above_that_mixture_meV_per_atom": 63}, "notes_on_the_results": {"notes": ["No lower state came from starting with parallel or opposed spins."]}, "run_times": {"relaxation_and_ground_state": ["The learned potential PET-MAD, first guess at the structure, which DFT may not use (4 atoms): 10 s on 4 vCPUs (Intel Xeon).", "Our DFT code, r²SCAN single point, 12 runs: from 4 s (4 atoms, 588 k-points, light settings) to 18 s (8 atoms, 400 k-points, spin-polarised, light settings) on 4 vCPUs (AMD EPYC), summing to 97 s.", "Our DFT code, r²SCAN relaxation (4 atoms, 588 k-points, 6 steps): 10 s on 4 vCPUs (AMD EPYC).", "Our DFT code, r²SCAN relaxation (4 atoms, 3,468 k-points, 5 steps): 7 s on 16 vCPUs (AMD EPYC).", "Our DFT code, r²SCAN single point with band energies (4 atoms, 726 k-points, bands at 328 k-points): 11 s on 4 vCPUs (AMD EPYC).", "Our DFT code, r²SCAN single point with density of states (4 atoms, 2,250 k-points): 13 s on 4 vCPUs (AMD EPYC).", "Our DFT code, r²SCAN+SOC single point with density of states (4 atoms, 2,250 k-points): 11 s on 16 vCPUs (AMD EPYC).", "Together these used 14 vCPU-minutes."]}}